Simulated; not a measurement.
{"formula": "Y6SiS5", "space_group": "C2/m", "property": "orbital make-up of the electronic states", "method": {"name": "r²SCAN, with Löwdin's projections of the states", "program": "our DFT code", "known_error": "In our tests on 61 crystals, our DFT code and VASP agreed within 0.05 eV on a centre and 1 point on a share nine times in ten, but another choice of orbitals often changes a share by 10 to 60% of itself, and typically moves a centre by 0.1 eV, or by 0.3 for an early metal's d and 0.7 for a metal's p."}, "notes": ["Our DFT code projects the states on free atoms' orbitals, made orthogonal by Löwdin's method, and our own script averages over energy, so counts and shares are approximate.", "A shell's centre is the mean energy of the middle 80% of its filled states, over all its element's atoms, and its marks are the means around their 10% and 90% points. Its count includes its share of the bonds, so a formally empty shell has one too.", "Energies are from the Fermi level, and states are counted down to −17 eV. A shell may have gaps between its marks, so its centre is a mean and needn't be a level. Weight in a distant band can pull a mark far out, and the centre too.", "Densities of states are of both spins, and are converged to about 5%, except beside narrow peaks and in dips. Those at the Fermi level are averaged over about 0.1 eV, so beside a steep edge they take in its tail.", "The rest of the states lies in shells that aren't named, such as most elements' outer s, or in no orbital, as between the atoms. Most metals' empty p shells aren't projected on, so their neighbours' counts and shares take in part of that weight.", "The d shell of Y is wide enough to take in part of the neighbours' states, so its weight in the filled states and at the Fermi level can be too high."], "structure": {"cell": {"a": 6.848, "b": 11.868, "c": 6.848, "beta": 109.44}, "sites": [["Y", "4i", 0.2467, 0, 0.7535], ["Y", "8j", 0.2466, 0.1644, 0.2472], ["Si", "2a", 0, 0, 0], ["S", "2d", 0, 0.5, 0.5], ["S", "4g", 0, 0.3333, 0], ["S", "4h", 0, 0.1679, 0.5]], "relaxed_in": "r²SCAN", "starting_structure": "a calculated one from the Alexandria database"}, "values": {"filled_shells": {"Y 4d": {"electrons_per_atom": 2.1, "centre_eV": null, "lower_mark_eV": null, "upper_mark_eV": -0.4}, "Si 3p": {"electrons_per_atom": 3.2, "centre_eV": -2.29, "lower_mark_eV": -3.5, "upper_mark_eV": -1.9}, "S 3p": {"electrons_per_atom": 4.7, "centre_eV": -5.34, "lower_mark_eV": -6.3, "upper_mark_eV": -4.5}}, "states_at_the_fermi_level_per_eV_per_atom": 0.35, "mean_states_per_eV_per_atom_in_ranges_from_the_fermi_level": {"−1.5 to 0 eV": 0.21, "−0.3 to 0 eV": 0.33, "0 to 0.3 eV": 0.38, "0 to 1.5 eV": 0.53}, "shares_at_the_fermi_level_percent": {"Y 4d": 83, "S 3p": 8, "Si 3p": 3, "the rest": 7}, "states_at_the_fermi_level_per_eV_per_atom_of_its_element": {"Y 4d": 0.57, "Si 3p": 0.11, "S 3p": 0.065}}, "ground_state": {"method": "r²SCAN", "program": "our DFT code", "energy_above_hull_meV_per_atom": 0, "magnetic_order": "none"}, "notes_on_the_results": {"notes": ["Part of Y 4d lies far down, among the s bands, which pull its lower mark down to −10.5 eV, and can pull its centre too, which comes out at −3.86 eV, so neither is given as a value.", "Within 1.5 eV of the Fermi level the density of states, per eV and atom and averaged over about 0.1 eV, is highest (0.73) at the upper end of that range. Within 1.5 eV of the Fermi level it is lowest (0.078) at the lower end of that range."]}, "run_times": {"this_property": ["Our DFT code, r²SCAN single point with density of states (12 atoms, 6×6×6 k-mesh, 1,440-point k-mesh for the density of states): 80 s on 16 vCPUs (Intel Xeon)."]}}